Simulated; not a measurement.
{"formula": "HfNi4Pd", "space_group": "F-43m", "property": "magnetic ground state among collinear orders", "method": {"name": "r²SCAN", "program": "dft", "known_error": "On metals of V to Ni other than oxides and halides in our tests, it told rightly whether a magnet has a net moment or is an antiferromagnet in 82 of 96, made strong magnets' net moments 14% too large on average, and gave moments to 13 of 22 that have no magnetic order. Its competing phases and elements may have used any of our builds. Put on one zero, their energies agreed within 0.13 meV per atom in nine of ten, but about one magnetic run in fifty ended in another state."}, "notes": ["The moments are spins alone, and a site's is that within a sphere whose radius is about 0.4 of its atom's shortest bond.", "The values with spin–orbit coupling rest on a further run, with no atom moved and the spins started along c. All the others leave it out.", "Moments that are too large can reverse the polarisation's sign, as they do in iron.", "In our tests r²SCAN made most magnetic metals' net moments too large, a few by over half. A weak moment can be several times too large, and even a large one may not be real."], "caution": "Some of these results are doubtful; see the notes after them.", "structure": {"cell": {"a": 6.709}, "sites": [["Hf", "4a", 0, 0, 0], ["Ni", "16e", 0.6243, 0.6243, 0.6243], ["Pd", "4c", 0.25, 0.25, 0.25]], "relaxed_in": "r²SCAN", "starting_structure": "a calculated one from the Open Quantum Materials Database"}, "values": {"magnetic_order": "ferromagnetic", "kind_of_order_is_decided_in_this_method": true, "net_moment_μB_per_formula_unit": 1.2, "magnetisation_T": 0.18, "site_moments_μB": {"Hf": -0.08, "Ni": 0.36, "Pd": 0.04}, "spin_polarisation_at_fermi_level_percent": -55, "with_spin_orbit": {"sizes_of_spin_moments_μB": {"Ni": 0.28}, "net_spin_moment_μB_per_formula_unit": 0.9}, "without_it_on_the_same_k_points": {"sizes_of_spin_moments_μB": {"Ni": 0.28}, "net_spin_moment_μB_per_formula_unit": 0.9}, "list_of_orders": [{"order": "parallel spins", "energy_meV_per_magnetic_atom": 0}, {"order": "no moments", "energy_meV_per_magnetic_atom": 7.3}]}, "ground_state": {"method": "r²SCAN", "program": "dft", "energy_above_hull_meV_per_atom": 0}, "notes_on_the_results": {"notes": ["By their coarse meshes of k-points, the list's energies can be several meV off.", "The polarisation is averaged over about 0.1 eV, and is negative since it favours the minority spin.", "DFT often gives a metal weak moments that the real one lacks, so this one's may not be real.", "This is the lowest state found from eight collinear starts. The list's distances and energies, per Ni, are from rougher runs with fewer k-points, on the structure relaxed from parallel spins. With the full k-points, and relaxed only where that promised a gain, the best other state lies 4.1 meV per Ni higher."]}}